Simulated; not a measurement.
{"formula": "Y4CoAg", "space_group": "C2/c", "property": "orbital make-up of the electronic states", "method": {"name": "r²SCAN, with Löwdin's projections of the states", "program": "our DFT code", "known_error": "In our tests on 61 crystals, our DFT code and VASP agreed within 0.05 eV on a centre and 1 point on a share nine times in ten, but another choice of orbitals often changes a share by 10 to 60% of itself, and typically moves a centre by 0.1 eV, or by 0.3 for an early metal's d and 0.7 for a metal's p."}, "notes": ["Our DFT code projects the states on free atoms' orbitals, made orthogonal by Löwdin's method, and our own script averages over energy, so counts and shares are approximate.", "A shell's centre is the mean energy of the middle 80% of its filled states, over all its element's atoms, and its marks are the means around their 10% and 90% points. Its count includes its share of the bonds, so a formally empty shell has one too.", "Energies are from the Fermi level, and states are counted down to −12 eV, or −17 for Y 4d. A shell may have gaps between its marks, so its centre is a mean and needn't be a level. Weight in a distant band can pull a mark far out, and the centre too.", "Densities of states are of both spins, and are converged to about 5%, except beside narrow peaks and in dips. Those at the Fermi level are averaged over about 0.1 eV, so beside a steep edge they take in its tail.", "The rest of the states lies in shells that aren't named, such as most elements' outer s, or in no orbital, as between the atoms. Most metals' empty p shells aren't projected on, so their neighbours' counts and shares take in part of that weight.", "The d shell of Y is wide enough to take in part of the neighbours' states, so its weight in the filled states and at the Fermi level can be too high.", "The remaining notes are on the crystal's structure and ground state.", "r²SCAN puts the magnetic metals Cr, Fe and Co too low in energy beside many of their compounds, so one that has been made can seem unstable, most of all where that element is among its competing phases.", "r²SCAN can give a metal moments that are too large, or that the real one lacks, and can choose the wrong order."], "caution": "The crystal's structure or ground state is in some doubt; see the notes after the results.", "structure": {"cell": {"a": 8.448, "b": 12.363, "c": 6.206, "beta": 104.81}, "sites": [["Y", "8f", 0.1001, 0.1708, 0.0354], ["Y", "8f", 0.21, 0.4207, 0.4147], ["Co", "4e", 0, 0.0027, 0.25], ["Ag", "4e", 0, 0.6287, 0.25]], "relaxed_in": "r²SCAN", "starting_structure": "a calculated one from the Alexandria database"}, "values": {"filled_shells": {"Y 4d": {"electrons_per_atom": 2.1, "centre_eV": -1.4, "lower_mark_eV": -3.5, "upper_mark_eV": -0.2}, "Co 3d": {"electrons_per_atom": 7.9, "centre_eV": -1.9, "lower_mark_eV": -2.6, "upper_mark_eV": -1.0}, "Ag 4d": {"electrons_per_atom": 9.7, "centre_eV": -5.17, "lower_mark_eV": -5.3, "upper_mark_eV": -5.0}}, "states_at_the_fermi_level_per_eV_per_atom": 0.75, "mean_states_per_eV_per_atom_in_ranges_from_the_fermi_level": {"−1.5 to 0 eV": 0.99, "−0.3 to 0 eV": 0.87, "0 to 0.3 eV": 0.79, "0 to 1.5 eV": 1.12}, "shares_at_the_fermi_level_percent": {"Y 4d": 71, "Co 3d": 8, "Ag 4d": 1, "the rest": 20}, "states_at_the_fermi_level_per_eV_per_atom_of_its_element": {"Y 4d": 0.79, "Co 3d": 0.35, "Ag 4d": 0.047}}, "ground_state": {"method": "r²SCAN", "program": "our DFT code", "energy_above_hull_meV_per_atom": 32, "magnetic_order": "antiferromagnetic"}, "notes_on_the_results": {"notes": ["Within 1.5 eV of the Fermi level the density of states, per eV and atom and averaged over about 0.1 eV, is highest (1.49) at +1.40 eV. Within 1.5 eV of the Fermi level it is lowest (0.72) at +0.05 eV.", "The remaining notes are on the crystal's structure and ground state.", "Another structure of this formula, one from Alexandria in space group F-43m, lies 11 meV per atom below the crystal."]}, "run_times": {"this_property": ["Our DFT code, r²SCAN single point with density of states (24 atoms, 90 k-points, 528-point k-mesh for the density of states, spin-polarised): 6.2 min on 16 vCPUs (Intel Xeon)."]}}